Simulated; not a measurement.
{"formula": "PdNF", "space_group": "P-1", "property": "Bader charges", "method": {"name": "r²SCAN+rVV10, with Bader's analysis of the density", "program": "our DFT code", "known_error": "In our tests on over 100 crystals, our DFT code's and VASP's mean charges of an element differed by 0.01 e in the median, and by about 0.3 e at most, in perchlorates, where our DFT code's match a calculation with all the electrons."}, "notes": ["A Bader charge is not an oxidation state: in a salt it's usually smaller, and in an alloy it also counts how the atoms share the space.", "Our own script averages the atoms' charges, and gives any maximum of the density on a bond between two like atoms of a non-metal or metalloid to those atoms.", "Electrons between the atoms, as in an electride, count as an atom's unless the density has a maximum there."], "values": {"mean_charges_e": {"Pd": 0.73, "N": -0.08, "F": -0.65}, "mean_basin_volumes_Å3": {"Pd": 16.4, "N": 10.9, "F": 13.5}}, "structure": {"cell": {"a": 3.085, "b": 5.086, "c": 5.495, "alpha": 83.25, "beta": 75.62, "gamma": 78.21}, "sites": [["Pd", "2i", 0.2125, 0.2888, 0.099], ["N", "2i", 0.0389, 0.4538, 0.4086], ["F", "2i", 0.419, 0.1053, 0.7792]], "relaxed_in": "r²SCAN+rVV10", "starting_structure": "a calculated one from the Alexandria database"}, "ground_state": {"method": "r²SCAN+rVV10", "program": "our DFT code", "energy_above_hull_meV_per_atom": 111, "magnetic_order": "none"}, "run_times": {"this_property": ["Our DFT code, r²SCAN+rVV10 single point with Bader charges (6 atoms, 1,120 k-points): 13 s on 16 vCPUs (AMD EPYC)."]}}